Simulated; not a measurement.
{"formula": "BaH6F8", "space_group": "P-62c", "property": "refractive index and optical absorption", "method": {"name": "r²SCAN by independent particles, moved to HSE06's gap, without excitons, local fields, phonons or spin–orbit coupling", "program": "dft", "known_error": "In our tests on 54 crystals with direct gaps over 1.2 eV, it missed the refractive index measured below the gap by 3% on average, while Abbe numbers were about a quarter too high, and absorption near the edge was often only half the measured."}, "notes": ["The onsets rest on HSE06's gap, which is too narrow in such halides, and leave out excitons, which lower a real edge and so take back part of that error. In our tests on five, that gap lay from 1.5 eV under the measured edge of absorption to 0.3 above it.", "The remaining notes are on the crystal's structure and ground state.", "The gap of a halide in r²SCAN is typically 25 to 35% too narrow, by our tests."], "values": {"refractive_index_at_long_wavelengths": 1.37, "electronic_permittivity": 1.89, "refractive_index_at_589_nm": 1.38, "birefringence_at_long_wavelengths": 0.004, "birefringence_at_589_nm": 0.004, "abbe_number": 120, "onset_of_direct_absorption_at_1_per_μm_eV": 10.34, "onset_above_band_gap_eV": 0.23, "onset_of_direct_absorption_at_10_per_μm_eV": 10.96, "direct_absorption_at_589_nm_per_μm": 0, "efficiency_of_an_ideal_solar_cell_0.5_μm_thick_by_direct_absorption_percent": 0.0}, "structure": {"cell": {"a": 7.787, "c": 12.437}, "sites": [["Ba", "4f", "1/3", "2/3", 0.0621], ["H", "6g", 0.1729, 0, 0], ["H", "6h", 0.0321, 0.3202, 0.25], ["H", "12i", 0.1077, 0.7258, 0.6642], ["F", "2a", 0, 0, 0], ["F", "6g", 0.3008, 0, 0], ["F", "6h", 0.169, 0.438, 0.25], ["F", "6h", 0.3125, 0.1517, 0.25], ["F", "12i", 0.0669, 0.6285, 0.6039]], "relaxed_in": "r²SCAN", "starting_structure": "a calculated one from the Materials Project"}, "ground_state": {"method": "r²SCAN", "program": "dft", "energy_above_hull_meV_per_atom": 0, "magnetic_order": "none"}, "notes_on_the_results": {"notes": ["Every transition is moved up by 1.46 eV, which makes the least direct gap 10.13 eV, as in HSE06. That is also its band gap, to within 0.02 eV.", "The transition across r²SCAN's least direct gap, at Γ, is forbidden or nearly so: its Kane energy 2|p|²/m is under 0.01 eV. The first transition at that point whose mean Kane energy is 1 eV or more lies 0.14 eV higher.", "The polarisations' onsets lie close together: their spread, from where one reaches 1 per μm to where all do, is 0.01 eV.", "Up to 17 eV, the mean ε₂, smoothed by 0.1 eV, has peaks of 2.5 at 13.0 eV and 1.1 at 16.1 eV."]}, "run_times": {"this_property": ["HSE06 single point with band energies (60 atoms, 18 k-points, bands at 2 k-points): 51 s on 32 vCPUs (AMD EPYC).", "r²SCAN single point with independent-particle optics (60 atoms, 48 k-points, 356 bands, k·p interpolation between the k-points): 97 s on 16 vCPUs (AMD EPYC).", "r²SCAN single point with independent-particle optics (60 atoms, 48 k-points, 1 k-point for the optics, 154 empty bands): 35 s on 16 vCPUs (AMD EPYC).", "Together these used 62 vCPU-minutes."]}}